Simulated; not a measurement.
{"formula": "BiMnIn2S6", "space_group": "P2_1/m", "property": "altermagnetism and spin splitting", "method": {"name": "r²SCAN+rVV10", "program": "dft", "known_error": "Its classing of a given order agreed with a second analysis for all 137 antiferromagnets in our tests, so it is as sure as the calculated order and structure."}, "notes": ["The values leave out spin–orbit coupling.", "The remaining notes are on the crystal's structure and ground state.", "Without a U, the gap in r²SCAN+rVV10 of a compound with moments on an open d shell can be several times too narrow.", "r²SCAN+rVV10 can choose the wrong magnetic order, or give one to a crystal that really has none."], "caution": "The crystal's structure or ground state is in some doubt; see the notes after the results.", "values": {"is_altermagnet": false, "largest_spin_moment_within_a_sphere_μB": 3.45}, "structure": {"cell": {"a": 11.212, "b": 3.866, "c": 12.37, "beta": 115.11}, "sites": [["Bi", "2e", 0.0992, 0.25, 0.3932], ["Mn", "2e", 0.608, 0.25, 0.8933], ["In", "2e", 0.2274, 0.25, 0.7696], ["In", "2e", 0.4603, 0.25, 0.3618], ["S", "2e", -0.0011, 0.25, 0.7709], ["S", "2e", 0.2973, 0.25, 0.1325], ["S", "2e", 0.4299, 0.25, 0.7087], ["S", "2e", 0.6534, 0.25, 0.5748], ["S", "2e", 0.6568, 0.25, 0.0903], ["S", "2e", 0.8666, 0.25, 0.4]], "relaxed_in": "r²SCAN+rVV10", "starting_structure": "a calculated one from the Open Quantum Materials Database"}, "ground_state": {"method": "r²SCAN+rVV10", "program": "dft", "energy_above_hull_meV_per_atom": 84, "magnetic_order": "antiferromagnetic"}, "notes_on_the_results": {"notes": ["In the calculated order, spins are opposed in all of the Mn–Mn pairs at 3.87 Å and in half at 4.69 Å. The real crystal's pattern can be another.", "It isn't an altermagnet, since a translation takes one spin's atoms to the other's, which makes the two spins' bands the same at every k-point. None of the orders that were searched is one.", "The remaining notes are on the crystal's structure and ground state.", "The crystal's relaxation moved far from the starting structure.", "The ground state's band edges weren't searched for again with spin–orbit coupling, so its gap with that may be too wide."]}}